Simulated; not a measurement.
{"formula": "LuAl2", "space_group": "Fd-3m", "property": "relaxed structure and ground state", "method": {"name": "BLYP", "program": "dft", "in_general": "The crystal is relaxed with density functional theory in a plane-wave PAW code, using BLYP, a GGA functional, with spin. DFT starts from a learned potential's guess (PET-MAD or PET-OMat) where that lies near the starting structure, and from the starting structure too where the guess goes far. A few collinear magnetic orders are tried wherever a moment survives, and the relaxation keeps the starting symmetry unless such an order lowers it. All this is at 0 K, for perfectly ordered crystals, without zero-point energy, spin–orbit coupling, a Hubbard U or long-range dispersion forces."}, "structure": {"origin_choice": 2, "cell": {"a": 7.823}, "sites": [["Lu", "8a", 0.125, 0.125, 0.125], ["Al", "16d", 0.5, 0.5, 0.5]], "relaxed_in": "BLYP", "starting_structure": "a calculated one from the Materials Project", "before_relaxation": {"space_group": "Fd-3m", "origin_choice": 2, "cell": {"a": 7.712}, "sites": [["Lu", "8a", 0.125, 0.125, 0.125], ["Al", "16d", 0.5, 0.5, 0.5]]}}, "values": {"volume_Å3_per_atom": 19.95, "density_g_per_cm3": 6.35, "formation_energy_eV_per_atom": -0.465, "band_gap_eV": 0.0, "magnetic_order": "none"}, "notes_on_the_results": {"notes": ["Relaxed LuAl₂: space group Fd-3m, 6 atoms in the primitive cell, 19.95 Å³ per atom, 6.35 g/cm³", "Neighbours: Lu has 12 Al at 3.24 Å and 4 Lu at 3.39 Å. Al has 6 Al at 2.77 Å and 6 Lu at 3.24 Å [icosahedron].", "Formation energy: −0.465 eV per atom, from hcp Lu (space group P6_3/mmc) and fcc Al (space group Fm-3m).", "Magnetism: no moments. No lower state came from starting with parallel or opposed spins.", "Band gap (BLYP): none, so it is a metal. The density of states at the Fermi level, averaged over about 0.1 eV, is 0.65 per eV per atom."]}, "run_times": {"this_calculation": ["BLYP single point, 12 runs: from 4 s (6 atoms, 7×7×7 k-mesh, light settings) to 13 s (12 atoms, 256 k-points, spin-polarised, light settings) on 4 vCPUs, summing to 80 s.", "BLYP relaxation (6 atoms, 7×7×7 k-mesh, 5 steps): 7 s on 4 vCPUs (AMD EPYC).", "BLYP single point with band energies (6 atoms, 7×7×7 k-mesh, bands at 72 k-points): 5 s on 4 vCPUs (AMD EPYC).", "Together these used 6.1 vCPU-minutes."]}}